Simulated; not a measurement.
{"property": "charge levels of a point defect", "host": "3C-SiC", "formula": "SiC", "space_group": "F-43m", "defect": "S on a site of C", "symbol": "S_C", "method": "The defects' values and the gaps are calculated by DFT, and not measured. The main ones are the hybrid HSE06's, with r²SCAN's beside them where those were obtained. The program is the DFT code, a plane-wave PAW code, at 420 eV, with one mean-value k-point in each supercell. In every functional the cell is held at r²SCAN's lattice, and the host's sites and the distances between them are r²SCAN's. At each charge r²SCAN relaxed many starts in the small cell (sites, bonds made or broken, spins and random moves), and the best of those in the main cell. HSE06 then relaxed the best few at the charges that might be stable, with further starts where a carrier might settle on one atom. In the main cell the lowest states' energies add r²SCAN's change from that k-point to a 2×2×2 mesh. Charged cells have Kumagai and Oba's correction (Phys. Rev. B 89, 195205), by our own code, with the static permittivity. Band edges are the perfect crystal's in the same functional, a hybrid's from a coarse mesh plus r²SCAN's change to a fine one, and they aren't shifted to the measured gap. As a check of the size, r²SCAN's lowest structures were relaxed again in the large cell. There is no spin–orbit coupling, dispersion term or vibrational energy. Each run's spin is collinear and fixed. Open shells with no net spin were tried only on dangling bonds in a covalent crystal, or where some moments had turned over by themselves. Holes on separate anions were mostly tried only with parallel spins, so their net spin is undecided.", "known_error": "Against 60 measured levels of pairs, most of them in Si and none a deep one in an oxide, this method's HSE06 missed by 0.09 eV on average and by at most 0.42, so close levels or spins may be in the wrong order, and 14 of the 60 came out metastable or at or beyond a band's edge. Against 18 measured binding energies HSE06 missed by 0.21 eV on average and by at most 0.74, nearly always binding too strongly. Other functionals' values weren't checked against measurements. Levels in wide-gap oxides and nitrides are probably less sure, since they move with the share of exact exchange. The large cell moved about 95% of r²SCAN's levels and bindings by 0.09 eV or less, though it tends to move a layered host's further. Searching 61 defects again, with three times the random moves, found a lower state in HSE06 for 5 of them, by 0.2 to 0.5 eV, and at 7 of 183 stable charges.", "definitions": "Each charge has the lowest sites, shape and spin that were found for it, so a level may join states on unlike sites. Levels are thermodynamic. Stable charges, structures and unlabelled values are HSE06's. A level at or just beyond an edge is of a localised state, and may lie inside the real gap, above all where HSE06's is too narrow. Another functional's values are for the same charges, from its own valence band, and may lie outside its own gap. They're left out where no such state was obtained in it, or its lowest isn't counted. A state isn't counted if a carrier has over 30% of its weight spread on the far half of the atoms, so shallow, hydrogen-like levels are missing, and such a donor or acceptor shows as charged across the gap. Nor is one in which the host breaks down at an extreme charge, by joining its anions with more holes than the parts bring or by further atoms leaving their sites, though most that have a milder charge's shape do count, as do most pairs with v_O at +2. Such states weren't searched in full. A state's energy is its cell's less the perfect cell's, with its electrons exchanged at the valence band's top and no reservoir for its atoms. Its nearest atoms are in Å from its middle. An atom's moment is the spin in its share of the cell, which can be a neighbour's dangling bond's. A small v is a vacancy.", "notes_with_values_in_HSE06_unless_they_name_another_method": ["Some of these results are doubtful; see the notes after them."], "band_gap_eV": {"HSE06": 2.23, "r2SCAN": 1.71}, "stable_charges_in_HSE06": [2], "charge_transition_levels": [], "states": [{"method": "HSE06, with r²SCAN's change to the finer mesh in its energy", "charge": 2, "stable_for_fermi_levels_eV": [0.0, 2.23], "net_spin_μB": 0, "structure": "One S lies on a 4-fold site of C, with 4 Si at 2.19 Å.", "energy_eV": {"HSE06": -652.901}, "of_which_Kumagai_Oba_correction_eV": 0.716, "nearest_atoms": ["S 0.00 0.00 0.00", "Si 1.26 1.26 -1.26", "Si -1.26 -1.26 -1.26", "Si -1.26 1.26 1.26", "Si 1.26 -1.26 1.26"]}], "search": {"charges_tried": [-2, -1, 0, 1, 2, 3, 4], "r2SCAN_relaxations_in_the_small_cell": 233, "r2SCAN_relaxations_in_the_main_cell": 7, "HSE06_relaxations": 3}, "host_crystal": {"lattice": "relaxed in r²SCAN", "primitive_cell_Å": ["2.1781 -2.1781 0.0000", "-2.1781 0.0000 -2.1781", "2.1781 2.1781 0.0000"], "atoms_Å": ["Si 0.0000 0.0000 0.0000", "C 1.0891 -1.0891 -1.0891"], "static_permittivity_in_r2SCAN_xx_yy_zz": [9.8, 9.8, 9.8], "supercells": {"small": {"atoms": 90, "nearest_image_Å": 10.2}, "main": {"atoms": 216, "nearest_image_Å": 13.1, "matrix": [[-3, 0, 3], [-3, 0, -3], [-3, -6, -3]], "k_point": [0.23, -0.23, -0.25]}, "large": {"atoms": 512, "nearest_image_Å": 17.4}}}, "notes_on_the_results": {"notes_with_values_in_HSE06_unless_they_name_another_method": ["S_C(+1) has a state whose carrier is too diffuse for this cell (32% of it is on the far half of the atoms), which isn't counted. As the cell gives it, it would be stable by up to 0.23 eV, so a level near that band may be missing.", "S_C(0) has a state whose carrier is too diffuse for this cell (33% of it is on the far half of the atoms), which isn't counted. As the cell gives it, it would be stable by up to 0.19 eV, so a level near that band may be missing."]}, "run_times": ["search of many r²SCAN relaxations, four at a time, in the small cell, 7 runs (90 atoms): 202 to 597 s each on 16 vCPUs (AMD EPYC, Intel Xeon).", "r²SCAN relaxation, in the main cell, 8 runs: 47 to 137 s each on 8 vCPUs (AMD EPYC).", "HSE06 band edges, in the primitive cell (2 atoms): 6 s on 32 vCPUs (AMD EPYC).", "r²SCAN band edges, in the primitive cell, 2 runs (2 atoms): 4 to 17 s each on 32 vCPUs (AMD EPYC).", "HSE06 relaxation, in the main cell, 4 runs: 5 to 10 s each on one H100.", "r²SCAN single point, in the main cell on 2×2×2 k-points, 7 runs: 61 to 130 s each on 16 vCPUs (AMD EPYC).", "r²SCAN single point, in the main cell, 3 runs: 45 to 74 s each on 8 vCPUs (AMD EPYC).", "r²SCAN relaxation, in the large cell, 4 runs: 6 to 9 s each on one H100."]}